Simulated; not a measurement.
{"formula": "AuPaI6", "space_group": "P-1", "property": "electric field gradients and quadrupole couplings", "method": {"name": "r²SCAN+rVV10", "program": "dft", "known_error": "These runs use's own PAW data, which differ from the ground state's."}, "notes": ["The gradients are for atoms at rest. Vzz is the tensor's principal value of largest size. A coupling is the size of eQVzz/h, for the isotope's tabulated quadrupole moment Q (Stone, IAEA, INDC(NDS)-0833, 2021). A site's number counts its element's sites in the structure's order.", "Spin–orbit coupling is left out, which can move the gradients at and beside Au, Pa and I. In our tests it moved some heavy elements' by next to nothing, and Bi's in Bi₂Se₃ by over half.", "The remaining notes are on the crystal's structure and ground state.", "Few compounds of Pa have been made, so a missing competing phase is likelier than usual.", "Where empty 5f levels set the gap, that in r²SCAN+rVV10 can be far narrower than a hybrid functional's, and we haven't tested it against measurement.", "With spin–orbit coupling a gap in r²SCAN+rVV10 is usually too narrow, so it needn't be nearer the real one than the gap without."], "caution": "Some of these results are doubtful; see the notes after them.", "structure": {"cell": {"a": 7.316, "b": 7.244, "c": 8.066, "alpha": 113.19, "beta": 93.58, "gamma": 118.81}, "sites": [["Au", "1a", 0, 0, 0], ["Pa", "1d", 0.5, 0, 0], ["I", "2i", 0.0976, 0.8276, 0.6977], ["I", "2i", 0.2518, 0.8149, 0.2287], ["I", "2i", 0.4313, 0.5332, 0.7635]], "relaxed_in": "r²SCAN+rVV10", "starting_structure": "a calculated one from the Alexandria database"}, "values": {"sites": {"Au": {"Vzz_1e21_V_per_m2": -32.9, "asymmetry": 0.23, "Vzz_axis": "towards a neighbouring I", "isotope": "197Au", "quadrupole_coupling_size_MHz": 435, "highest_NQR_line_MHz": 219}, "Pa": {"Vzz_1e21_V_per_m2": 25.1, "asymmetry": 0.29}, "I1": {"Vzz_1e21_V_per_m2": 41.3, "asymmetry": 0.78, "isotope": "127I", "quadrupole_coupling_size_MHz": 687, "highest_NQR_line_MHz": 188}, "I2": {"Vzz_1e21_V_per_m2": 12.1, "asymmetry": 0.84, "isotope": "127I", "quadrupole_coupling_size_MHz": 202, "highest_NQR_line_MHz": 54.8}, "I3": {"Vzz_1e21_V_per_m2": 11.2, "asymmetry": 0.94, "isotope": "127I", "quadrupole_coupling_size_MHz": 186, "highest_NQR_line_MHz": 49.6}}}, "ground_state": {"method": "r²SCAN+rVV10", "program": "dft", "energy_above_hull_meV_per_atom": 12, "magnetic_order": "none"}, "notes_on_the_results": {"notes": ["By Löwdin's projections in the DFT code, Au's d orbitals hold 9.78 electrons, and dxy + dx²−y² − (dxz + dyz)/2 − dz² is +0.15, with z along the axis of Vzz. These counts move charge from anions to cations, so they compare only between sites with like neighbours, and to about 0.03 electron. A positive imbalance makes Vzz more positive, but uneven p orbitals, which aren't counted, often outweigh it.", "The gradient at Au is less sure than the known error says. Those of linear gold(I) were 11 to 38% too small, and those of square-planar gold(III) up to 1.9 mm/s off, most of all where the measured one is near zero.", "Where the asymmetry is near 1, Vzz's sign and axis say little."]}, "run_times": {"this_property": ["r²SCAN+rVV10 single point with electric field gradients (8 atoms, 5×5×5 k-mesh): 90 s on 4 vCPUs (Intel Xeon).", "r²SCAN+rVV10 single point (8 atoms, 5×5×5 k-mesh): 31 s on 16 vCPUs (Intel Xeon).", "Together these used 14 vCPU-minutes."]}}